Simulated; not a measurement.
{"step": "CH2CH* → CH2C* + H*", "face": "HfN(100)", "about": "Part of a network of reactions for the thermal atomic layer deposition of HfN on itself. The slab was cut from the crystal at rev-vdW-DF2's lattice (a = 4.529 Å), and is 6.9 Å thick, with its lowest 50% of atoms held and Hf and N outermost. In rev-vdW-DF2 it had the lowest surface energy of 6 endings with the film's own formula, of 6 low-index faces that aren't polar, each in its smallest cell. In rev-vdW-DF2's tests of this slab with Cl, CO and an adatom, a finer k-mesh than the energies' moved an energy of adsorption by up to 0.02 eV (1.1%), a wider cell (where the site was the same) by 0.01 eV (0.6%), and more held layers by 0.07 eV (3.0%), where the percentages are of those energies' mean size. Its low work function can bring the program's warning of density in the vacuum, but 7.5 Å more vacuum moved the energies of NH₃, NH₂ and Br by at most 0.001 eV (0.1% of their binding). Vibrations are taken on a rigid slab, so by the reduced mass the stretch of a bond to one of its N, other than H's, can be a quarter or more too low.", "method": "Plane-wave PAW DFT in our DFT code. rev-vdW-DF2 made the structures and vibrations, from starts that learned potentials proposed, and r²SCAN+rVV10, optB88-vdW and RPBE are single points on those structures. optB88-vdW is close kin to rev-vdW-DF2, so their agreement shows little, and RPBE has no dispersion, so it binds large fragments too weakly. A star marks what is adsorbed. Each fragment is alone in its cell on a clean face, where a film that grows is crowded and rough. Energies are electronic, with no zero-point energy unless they say so. The slab is Hf40N40, with its lowest 40 atoms held, in a cell of 1.03 nm² by 25 Å, with a dipole correction. Its k-mesh is 2×2 shifted for structures and 3×3 for energies, which are extrapolated from a Gaussian smearing of 0.2 eV. Each energy had a search for lower electronic states. rev-vdW-DF2's also tested for a magnet, and the other methods have spin only where it found one. Wavenumbers are with the slab held still, so by the reduced mass the stretch of a bond to one of its atoms is too low, by up to about half where that atom is much the lighter. Reactants and products are each at their lowest found, and apart, from runs that aren't among those timed here. Atoms count as bonded within 1.22 times the sum of their covalent radii plus 0.1 Å, and hollows of different stacking aren't told apart.", "search": "The learned potential PET-MAD began 18 scans and 40 guesses with the bonds half made, and refined the lowest, which it also tried at 24 other places. Another learned potential climbed from 32 copies of the lowest tops. DFT tried 3 of the lowest paths, and a lower one may exist. Moves between sites and conformers are taken to be faster than the step. One calculator jumped between all these structures, which is the likely cause of any warning on its trajectory's energy.", "known_errors": ["Against 15 barriers of small molecules on Ru, Rh, Ir and NiAl, derived from measurements (three are those of functionals that match molecular beams, one of them RPBE), the mean absolute error was 0.41 eV (46% of the mean size) in rev-vdW-DF2, 0.50 (55%) in r²SCAN+rVV10, 0.35 (39%) in optB88-vdW and 0.16 (18%) in RPBE. On average rev-vdW-DF2 put the 7 from the gas 0.56 eV (77%) too low, the 5 splittings on the surface 0.29 eV (31%) too low and the 3 recombinations 0.28 eV (22%) too high. In rev-vdW-DF2, 29 differences between them of over 0.2 eV (0.87 on average) were 58% off, and 86% had the right sign. So rev-vdW-DF2 missed our pass mark (0.2 eV and 25%, with differences under 50% off and 85% right in sign). RPBE met it. Trends between faces are barely tested. No measured case had a halogen, a precursor or a large ligand, or was on Mo or a silicide.", "A random 162 steps were searched again on PET-MAD alone, about three times as hard and from another seed. In rev-vdW-DF2 its top was over 0.1 eV lower (about 14% of a typical barrier) in 24, and that much higher in 11. Only 10 of the lower ones were converged saddles that lead to the products, and those were at most 0.5 eV lower.", "As a test of the program alone, VASP made r²SCAN+rVV10 single points on the same structures for 1099 steps of smaller fragments without spin. Its barriers differed from our DFT code's by a mean 0.004 eV (0.6% of their mean size), and by at most 0.03."], "outcome": "The top is a saddle that was converged on DFT's forces, with a negative curvature along its mode. DFT relaxations from its two sides gave the structures before and after it. Those could stop at 0.05 eV/Å, so either may be a shelf and no true minimum.", "top_above_the_reactants_eV": {"rev-vdW-DF2": 1.21, "r²SCAN+rVV10": 1.2, "optB88-vdW": 1.3, "RPBE": 1.44, "range": "0.24 eV, 19% of their mean size (0.10 eV without RPBE)"}, "reaction_energy_eV": {"rev-vdW-DF2": 0.68, "r²SCAN+rVV10": 0.43, "optB88-vdW": 0.59, "RPBE": 0.66, "range": "0.25 eV, 42% of their mean size (0.25 eV without RPBE)", "signs": "agree"}, "rates": {"about": "By transition-state theory, at kT/h over the highest in free energy of the top and the two sides, with no tunnelling, diffusion or count of equivalent paths. Where two fragments meet, a constant is per site, and is to be multiplied by both coverages. The adsorbate's atoms vibrate harmonically on a rigid slab, with imaginary modes and those under 50 cm⁻¹ raised to that, which understates the entropy of what is loosely bound.", "°C": [200, 300, 400], "forward": {"rev-vdW-DF2_zero_point_change_to_the_top_eV": -0.14, "rev-vdW-DF2_prefactor_over_the_top_at_300_°C_per_s": "1.8e+12", "log10_rate_constant_per_s": {"rev-vdW-DF2": [0.8, 2.8, 4.2], "r²SCAN+rVV10": [0.9, 2.9, 4.3], "optB88-vdW": [-0.2, 2.0, 3.5], "RPBE": [-1.6, 0.8, 2.5], "range": [2.5, 2.1, 1.8], "range_without_RPBE": [1.1, 0.9, 0.8]}}, "backward": {"rev-vdW-DF2_zero_point_change_to_the_top_eV": 0.04, "rev-vdW-DF2_prefactor_over_the_top_at_300_°C_per_s": "2.0e+12", "log10_rate_constant_per_s": {"rev-vdW-DF2": [6.2, 7.3, 8.0], "r²SCAN+rVV10": [3.6, 5.1, 6.2], "optB88-vdW": [4.2, 5.6, 6.6], "RPBE": [3.5, 5.0, 6.1], "range": [2.7, 2.3, 1.9], "range_without_RPBE": [2.6, 2.2, 1.8]}}}, "in_rev-vdW-DF2": {"apart": {"CH2CH*": "C to 2 Hf; C to 1 Hf", "CH2C*": "C to 2 Hf; C to 1 Hf; H to 1 Hf", "H*": "H to 1 Hf"}, "along_the_path": {"before": {"eV_against_the_top_on_the_structures_mesh": -0.49, "parting_C1–H2_Å": 1.14, "bonded": "C to 3 Hf and 1 N; C to 1 Hf"}, "top": {"eV_against_the_top_on_the_structures_mesh": 0.0, "parting_C1–H2_Å": 1.72, "bonded": "C to 3 Hf and 1 N; H to 1 Hf; C to 1 Hf"}, "after": {"eV_against_the_top_on_the_structures_mesh": -0.45, "parting_C1–H2_Å": 3.03, "bonded": "C to 2 Hf and 1 N; H to 1 Hf; C to 1 Hf"}}, "at_the_top": {"bonds_to_the_slab_Å": {"C1–N(s)": [1.46], "C1–Hf(s)": [2.23, 2.61, 2.77], "H2–Hf(s)": [1.98], "C3–Hf(s)": [2.42]}, "own_bonds_Å": {"C1–C3": 1.44, "C3–H4": 1.11, "C3–H5": 1.1}, "bader_charge_e": -0.88, "bader_charges_e": {"C1": -0.12, "H2": -0.39, "C3": -0.33, "H4": -0.05, "H5": 0.0}, "work_function_eV": {"clean": 2.87, "with_it": 3.25}, "d_band_centre_of_the_bonded_atoms_when_clean_eV": 1.44, "largest_move_of_a_slab_atom_Å": 0.17, "wavenumbers_cm-1": "771i 191 293 443 455 570 636 697 832 1040 1180 1398 1410 2847 3032", "structure_Å": "C1 0.00 0.00 1.22; H2 -1.57 0.42 1.78; C3 0.60 -1.00 2.07; H4 0.05 -1.94 2.27; H5 1.07 -0.61 2.99; Hf(s) -2.41 0.62 0.00; Hf(s) 1.78 -1.47 0.01; Hf(s) 0.72 1.67 -0.07; N(s) -0.36 -0.48 -0.11"}}, "run_times": ["a search for a fragment's poses with the learned potential PET-MAD (85 atoms): 112 s on 16 vCPUs (Intel Xeon).", "a search for a step's saddles with the learned potential PET-MAD (85 atoms): 482 s on 16 vCPUs (Intel Xeon).", "rev-vdW-DF2 search for a saddle and its ends in our DFT code, with the learned potential PET-MAD choosing the steps (85 atoms): 3,056 s on 16 vCPUs (Intel Xeon).", "rev-vdW-DF2 relaxation of a slab in our DFT code (80 atoms): 41 s on 16 vCPUs (AMD EPYC).", "rev-vdW-DF2 single point on a slab in our DFT code, with a search for lower electronic states, 3 runs (80 to 85 atoms): 50 to 641 s each on 16 vCPUs (AMD EPYC, Intel Xeon).", "r²SCAN+rVV10 single point on a slab in our DFT code, with a search for lower electronic states, 2 runs (80 to 85 atoms): 185 to 278 s each on 16 vCPUs (AMD EPYC).", "optB88-vdW single point on a slab in our DFT code, with a search for lower electronic states, 2 runs (80 to 85 atoms): 68 to 131 s each on 16 vCPUs (AMD EPYC, Intel Xeon).", "RPBE single point on a slab in our DFT code, with a search for lower electronic states, 2 runs (80 to 85 atoms): 60 to 92 s each on 16 vCPUs (AMD EPYC, Intel Xeon).", "searches for saddles and their ends with a learned potential, and not DFT (85 atoms): 32 s on one shared H100.", "rev-vdW-DF2 force constants of an adsorbate by finite differences in our DFT code (85 atoms): 1,836 s on 16 vCPUs (Intel Xeon)."]}